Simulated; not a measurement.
{"formula": "HfAu2Zn8", "space_group": "Immm", "property": "electric field gradients and quadrupole couplings", "method": {"name": "r²SCAN", "program": "dft", "known_error": "These runs use's own PAW data, which differ from the ground state's."}, "notes": ["The gradients are for atoms at rest. Vzz is the tensor's principal value of largest size. A coupling is the size of eQVzz/h, for the isotope's tabulated quadrupole moment Q (Stone, IAEA, INDC(NDS)-0833, 2021). A site's number counts its element's sites in the structure's order.", "Spin–orbit coupling is left out, which can move the gradients at and beside Hf and Au. In our tests it moved some heavy elements' by next to nothing, and Bi's in Bi₂Se₃ by over half."], "caution": "Some of these results are doubtful; see the notes after them.", "structure": {"cell": {"a": 4.432, "b": 7.247, "c": 10.941}, "sites": [["Hf", "2a", 0, 0, 0], ["Au", "4h", 0, 0.2169, 0.5], ["Zn", "4i", 0, 0, 0.2815], ["Zn", "4j", 0.5, 0, 0.1629], ["Zn", "8l", 0, 0.3221, 0.1333]], "relaxed_in": "r²SCAN", "starting_structure": "a calculated one from the Alexandria database"}, "values": {"sites": {"Hf": {"Vzz_1e21_V_per_m2": -11.9, "asymmetry": 0.44, "isotope": "177Hf", "quadrupole_coupling_size_MHz": 972, "highest_NQR_line_MHz": 204}, "Au": {"Vzz_1e21_V_per_m2": -13.1, "asymmetry": 0.08, "Vzz_axis": "along a", "isotope": "197Au", "quadrupole_coupling_size_MHz": 173, "highest_NQR_line_MHz": 86.6}, "Zn1": {"Vzz_1e21_V_per_m2": 6.31, "asymmetry": 0.11, "isotope": "67Zn", "quadrupole_coupling_size_MHz": 18.6, "highest_NQR_line_MHz": 5.57}, "Zn2": {"Vzz_1e21_V_per_m2": 4.6, "asymmetry": 0.44, "isotope": "67Zn", "quadrupole_coupling_size_MHz": 13.6, "highest_NQR_line_MHz": 3.93}, "Zn3": {"Vzz_1e21_V_per_m2": 5.66, "asymmetry": 0.64, "isotope": "67Zn", "quadrupole_coupling_size_MHz": 16.7, "highest_NQR_line_MHz": 4.69}}}, "ground_state": {"method": "r²SCAN", "program": "dft", "energy_above_hull_meV_per_atom": 76, "magnetic_order": "none"}, "notes_on_the_results": {"notes": ["At Au, a coarser mesh of k-points changes the gradient by 6%.", "By Löwdin's projections in the DFT code, Au's d orbitals hold 9.73 electrons, and dxy + dx²−y² − (dxz + dyz)/2 − dz² is +0.01, with z along the axis of Vzz. These counts move charge from anions to cations, so they compare only between sites with like neighbours, and to about 0.03 electron. A positive imbalance makes Vzz more positive, but uneven p orbitals, which aren't counted, often outweigh it.", "The gradient at Au is less sure than the known error says. Those of linear gold(I) were 11 to 38% too small, and those of square-planar gold(III) up to 1.9 mm/s off, most of all where the measured one is near zero.", "At Hf, Zn1, Zn2 and Zn3, a coarser mesh of k-points may change the gradient by up to a quarter, or by 0.04 × 10²¹ V/m² where it is small."]}, "run_times": {"this_property": ["r²SCAN single point with electric field gradients (11 atoms, 1,080 k-points): 30 s on 4 vCPUs (AMD EPYC).", "r²SCAN single point with electric field gradients on a coarser k-mesh as a check (11 atoms, 540 k-points): 53 s on 4 vCPUs (Intel Xeon).", "r²SCAN single point (11 atoms, 540 k-points): 34 s on 4 vCPUs (AMD EPYC).", "Together these used 7.8 vCPU-minutes."]}}